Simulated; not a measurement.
{"formula": "SrCaB5O9Cl·H2O", "space_group": "P1", "property": "Seebeck coefficient against doping and temperature", "of": {"carriers": "holes"}, "method": {"name": "Boltzmann equation at a constant relaxation time, on r²SCAN's bands with spin–orbit coupling", "program": "The DFT code and BoltzTraP2 26.3.1", "known_error": "In our only tests with gaps over 1 eV in r²SCAN, on three oxides and TiCoSb, whose gaps reach 2.2 eV, it fell short of all 14 measured coefficients, typically by a third."}, "notes": ["BoltzTraP2 interpolated the bands from 245 k-points that symmetry leaves distinct, and misses further points near the edges by about 1 meV.", "Each mass is that of one parabolic band with as many holes and the same conductivity or Seebeck coefficient.", "The values without an axis are for grains of all orientations side by side. In so low a symmetry the axes are the conductivity's principal ones, which are found anew at each doping and temperature.", "While one sign of carrier conducts, the coefficient depends on how the relaxation time changes with energy, and not on its length. The second set of values has scattering in proportion to the density of states, which in doped crystals missed measurements by more, nearly always falling short, and sometimes had the wrong sign.", "The highest power factor is sought among the dopings of 10¹⁷ to 10²¹ per cm³ that give the coefficient the carriers' own sign, and leave the Fermi level within 0.5 eV of the gap.", "Doping only moves the Fermi level in the static crystal's bands, which is crude at 10²¹ per cm³. Phonon drag and polarons are left out, and whether the crystal can be so doped or so heated isn't calculated.", "The remaining notes are on the crystal's structure and ground state.", "The gap in r²SCAN is typically 20 to 30% too narrow, by our tests."], "caution": "The crystal's structure or ground state is in some doubt; see the notes after the results.", "structure": {"cell": {"a": 6.384, "b": 6.464, "c": 6.621, "alpha": 75.85, "beta": 60.99, "gamma": 60.75}, "sites": [["Sr", "1a", 0.0281, -0.0275, -0.0132], ["Ca", "1a", 0.8871, 0.4576, 0.4484], ["H", "1a", -0.1093, 0.5753, 0.9981], ["H", "1a", 0.1861, 0.4042, 0.9389], ["B", "1a", 0.3522, 0.9789, 0.3301], ["B", "1a", 0.3779, 0.5693, 0.439], ["B", "1a", 0.4911, 0.1296, 0.5397], ["B", "1a", 0.5918, 0.0258, 0.8785], ["B", "1a", 0.9554, 0.8992, 0.4814], ["O", "1a", 0.0365, 0.5427, 0.0333], ["O", "1a", 0.1063, 0.0323, 0.3193], ["O", "1a", 0.1312, 0.6404, 0.4551], ["O", "1a", 0.2855, 0.1394, 0.497], ["O", "1a", 0.3972, 0.109, 0.8036], ["O", "1a", 0.4733, 0.7298, 0.4053], ["O", "1a", 0.5402, 0.3427, 0.4697], ["O", "1a", 0.5494, 0.0113, 0.1018], ["O", "1a", 0.7475, 0.9305, 0.4293], ["O", "1a", 0.8524, 0.9661, 0.7203], ["Cl", "1a", 0.6253, 0.5113, 0.9138]], "relaxed_in": "r²SCAN", "starting_structure": "a calculated one from the Materials Project"}, "values": {"net_doping_per_cm3": [1e+18, 1e+19, 1e+20, 1e+21], "seebeck_coefficient_microvolt_per_K": {"300 K": [708, 510, 312, 122], "600 K": [758, 560, 361, 160], "900 K": [784, 585, 387, 186]}, "seebeck_coefficient_with_scattering_by_density_of_states_microvolt_per_K": {"300 K": [661, 463, 266, 83], "600 K": [726, 528, 329, 131], "900 K": [760, 561, 362, 162]}, "seebeck_coefficient_by_axis_microvolt_per_K": {"best conducting": {"300 K": [708, 510, 312, 122], "600 K": [757, 559, 360, 158], "900 K": [778, 579, 381, 178]}, "second": {"300 K": [715, 517, 319, 125], "600 K": [761, 562, 364, 162], "900 K": [790, 592, 393, 193]}, "third": {"300 K": [687, 489, 290, 98], "600 K": [764, 566, 368, 178], "900 K": [840, 642, 444, 257]}}, "conductivity_over_relaxation_time_1e18_per_ohm_m_s": {"300 K": [0.0062, 0.062, 0.62, 5.3], "600 K": [0.004, 0.04, 0.39, 3.4], "900 K": [0.0027, 0.027, 0.27, 2.3]}, "conductivity_over_relaxation_time_by_axis_1e18_per_ohm_m_s": {"best conducting": {"300 K": [0.014, 0.14, 1.4, 12], "600 K": [0.009, 0.09, 0.89, 7.7], "900 K": [0.006, 0.06, 0.59, 5.2]}, "second": {"300 K": [0.0035, 0.035, 0.34, 3.1], "600 K": [0.0023, 0.023, 0.23, 2.0], "900 K": [0.0016, 0.016, 0.16, 1.4]}, "third": {"300 K": [0.001, 0.01, 0.1, 0.74], "600 K": [0.00059, 0.0059, 0.058, 0.48], "900 K": [0.00046, 0.0046, 0.045, 0.42]}}, "fermi_level_below_the_valence_band_top_eV": {"300 K": [-0.16, -0.1, -0.04, 0.04], "600 K": [-0.37, -0.25, -0.13, 0.0], "900 K": [-0.6, -0.42, -0.24, -0.05]}, "conductivity_mass_in_electron_masses": {"300 K": [4.5, 4.5, 4.6, 5.3], "600 K": [7.1, 7.1, 7.2, 8.3], "900 K": [10, 11, 11, 12]}, "seebeck_mass_in_electron_masses": {"300 K": [5.3, 5.3, 5.2, 4.6], "600 K": [3.9, 3.9, 3.8, 3.4], "900 K": [3.2, 3.2, 3.1, 2.8]}, "highest_power_factor_over_relaxation_time_1e10_W_per_m_K2_s": {"300 K": 9.1, "600 K": 9.2, "900 K": 8.1}, "doping_at_that_power_factor_per_cm3": {"300 K": 5e+20, "600 K": 7e+20, "900 K": 8e+20}, "seebeck_coefficient_at_that_power_factor_microvolt_per_K": {"300 K": 177, "600 K": 197, "900 K": 202}, "gap_of_these_bands_eV": 6.08}, "ground_state": {"method": "r²SCAN", "program": "dft", "energy_above_hull_meV_per_atom": 0, "magnetic_order": "none"}, "notes_on_the_results": {"notes": ["The bands have a gap of 6.08 eV, against a gap of 6.08 eV without spin–orbit coupling.", "Within 0.3 eV of their top, the valence bands have maxima at the zone-boundary point k = (0.5, 0.5, 0.5) (one valley), at a point near k = (0.43, 0.31, 0.18) (2 valleys, 0.27 eV lower) and at Γ (one valley, in one spin–orbit branch, 0.30 eV lower). Here k is in the reciprocal axes of the conventional cell. Valleys with a barrier of under 15 meV between them count as one. Where the coupling parts the spins, a valley that is named for a point may lie beside it.", "The remaining notes are on the crystal's structure and ground state.", "The crystal's relaxation moved far from the starting structure."]}, "run_times": {"this_property": ["r²SCAN+SOC single point with band energies, 3 runs (20 atoms, 4×4×4 k-mesh): from 37 s (bands at 20 k-points) to 2.1 min (bands at 153 k-points) on 16 vCPUs, summing to 4.6 min.", "BoltzTraP2, band interpolation and Boltzmann transport (20 atoms, 24 bands, 245 irreducible k-points): 13 s on 4 vCPUs (AMD EPYC).", "BoltzTraP2, band interpolation and search for valleys (20 atoms, 24 bands, 245 irreducible k-points): 6 s on 4 vCPUs (AMD EPYC).", "Together these used 74 vCPU-minutes."]}}